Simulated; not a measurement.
{"formula": "VMnIr2", "space_group": "Pmm2", "property": "magnetic ground state among collinear orders", "method": {"name": "r²SCAN", "program": "dft", "known_error": "On metals of V to Ni other than oxides and halides in our tests, it told rightly whether a magnet has a net moment or is an antiferromagnet in 82 of 96, made strong magnets' net moments 14% too large on average, and gave moments to 13 of 22 that have no magnetic order. Its competing phases and elements may have used any of our builds. Put on one zero, their energies agreed within 0.13 meV per atom in nine of ten, but about one magnetic run in fifty ended in another state."}, "notes": ["The moments are spins alone, and a site's is that within a sphere whose radius is about 0.4 of its atom's shortest bond.", "The values with spin–orbit coupling rest on a further run, with no atom moved and the spins started along c. All the others leave it out.", "Plain r²SCAN's moments in the antiferromagnetic metals that we tested were about right where the measured ones are large, but 1 to 2 μB too high where those are about 2 μB or less. Plain r²SCAN also gives moments, small or large, to many metals that have no magnetic order."], "caution": "Some of these results are doubtful; see the notes after them.", "values": {"magnetic_order": "antiferromagnetic", "kind_of_order_is_decided_in_this_method": true, "net_moment_μB_per_formula_unit": 0.0, "site_moments_μB": {"Mn": [3.31, -3.31]}, "with_spin_orbit": {"sizes_of_spin_moments_μB": {"Mn": 3.3}}, "without_it_on_the_same_k_points": {"sizes_of_spin_moments_μB": {"Mn": 3.31}}, "list_of_orders": [{"order": "spins opposed in all of the Mn–Mn pairs at 2.80 Å, all at 4.32 Å and half at 4.56 Å", "energy_meV_per_magnetic_atom": -148}, {"order": "the ground state's order (spins opposed in all of the Mn–Mn pairs at 2.80 Å, all at 4.32 Å and all at 4.56 Å)", "energy_meV_per_magnetic_atom": -145}, {"order": "spins opposed in all of the Mn–Mn pairs at 2.80 Å, all at 4.32 Å and none at 4.56 Å", "energy_meV_per_magnetic_atom": -137}, {"order": "spins opposed in all of the Mn–Mn pairs at 2.80 Å, half at 4.32 Å and all at 4.56 Å", "energy_meV_per_magnetic_atom": -116}, {"order": "parallel spins on Mn with V opposed", "energy_meV_per_magnetic_atom": 0}]}, "structure": {"cell": {"a": 2.737, "b": 4.335, "c": 4.58}, "sites": [["V", "1a", 0, 0, 0], ["Mn", "1b", 0, 0.5, 0.3617], ["Ir", "1c", 0.5, 0, 0.4839], ["Ir", "1d", 0.5, 0.5, 0.8602]], "relaxed_in": "r²SCAN", "starting_structure": "a calculated one from the Open Quantum Materials Database"}, "ground_state": {"method": "r²SCAN", "program": "dft", "energy_above_hull_meV_per_atom": 70}, "notes_on_the_results": {"notes": ["By their coarse meshes of k-points, the list's energies can be several meV off.", "Spins are opposed in all of the Mn–Mn pairs at 2.74 Å. The spins form alternating (111) layers, 2.1 Å apart.", "This is the lowest state found from 13 collinear starts. The list's distances and energies, per Mn, are from rougher runs with fewer k-points, on the structure relaxed from parallel spins. With the two compared states relaxed and with the full k-points, this state lies 182 meV per Mn below the state whose large Mn spins are parallel. The order that is lowest in the list ends 5.5 meV per Mn above this one. The list leaves out further states, from −114 up."]}}